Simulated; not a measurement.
{"material": "amorphous P₁₀Se₆₀Te₃₀", "nominal_atomic_percent": {"P": 10.0, "Se": 60.0, "Te": 30.0}, "how_its_cells_were_made": "A learned potential (a NEP) cooled 6 melts of about 100 atoms (starting temperature 1200 K) at 0.7 K/ps, under 0.3 GPa, and another, PET-MAD, annealed them. VASP, in r²SCAN+rVV10 without spin, then relaxed each glass's atoms and volume at 0 K. The melts were cooled under a load, which was chosen to bring six trial glasses near their measured densities. So fast a quench leaves more disorder than a real glass has, and the composition may really crystallise or unmix.", "cell": "Number 6 of 6. One cell's values scatter about the glass's.", "atoms_in_the_cell": {"P": 10, "Se": 60, "Te": 30}, "structure": {"method": "A learned potential's quench, last relaxed in r²SCAN+rVV10 by our DFT code.", "cubic_cell_side_angstrom": 14.726, "positions_angstrom": {"P": [[5.61, 1.4, 12.08], [7.14, 13.47, 12.89], [2.72, 13.2, 5.28], [14.62, 13.84, 13.68], [5.71, 9.82, 10.93], [10.38, 2.76, 9.77], [10.68, 11.66, 6.77], [12.99, 8.7, 12.22], [11.69, 6.5, 8.19], [14.31, 11.42, 11.49]], "Se": [[12.52, 12.13, 7.84], [6.02, 14.18, 10.98], [10.98, 6.4, 10.4], [12.85, 10.08, 10.38], [9.37, 12.96, 8.14], [0.03, 0.39, 11.62], [7.03, 12.32, 0.93], [8.61, 3.77, 12.87], [11.7, 0.93, 9.45], [6.82, 8.03, 11.82], [13.83, 5.67, 8.54], [2.66, 9.78, 6.11], [3.52, 5.98, 5.64], [3.99, 5.68, 13.54], [7.44, 1.79, 3.98], [11.23, 9.06, 13.46], [4.9, 9.28, 2.58], [10.49, 2.54, 12.08], [4.95, 10.95, 12.59], [2.02, 0.68, 7.84], [10.17, 5.52, 7.12], [2.81, 5.05, 9.76], [6.03, 6.06, 8.49], [0.3, 5.64, 0.47], [4.54, 14.25, 4.34], [4.74, 4.13, 3.01], [4.18, 9.1, 9.41], [12.86, 6.36, 3.67], [0.46, 1.63, 1.15], [3.98, 12.08, 8.55], [4.16, 14.37, 7.84], [9.29, 13.38, 12.11], [12.26, 8.5, 7.44], [8.27, 1.82, 9.64], [3.07, 8.08, 1.65], [8.42, 9.03, 0.63], [4.84, 2.29, 9.15], [1.7, 12.44, 3.4], [1.62, 12.52, 13.68], [3.68, 1.1, 13.36], [7.08, 0.88, 13.77], [0.55, 2.76, 3.2], [6.12, 5.04, 14.47], [3.85, 7.94, 14.14], [4.71, 12.52, 0.8], [2.07, 4.17, 6.44], [1.18, 0.12, 5.68], [6.86, 4.06, 4.18], [13.07, 6.56, 11.47], [12.85, 12.75, 12.63], [7.59, 10.67, 6.03], [9.97, 9.48, 6.94], [13.48, 12.25, 1.69], [7.21, 11.48, 3.23], [10.58, 12.33, 4.72], [0.18, 8.79, 13.27], [7.26, 10.98, 9.73], [5.42, 3.19, 1.01], [9.45, 1.85, 2.65], [12.4, 0.98, 5.36]], "Te": [[1.71, 7.75, 4.85], [5.33, 4.55, 10.45], [13.53, 9.06, 4.14], [6.0, 8.69, 6.38], [2.93, 12.37, 10.94], [1.64, 6.35, 11.52], [1.95, 2.07, 11.79], [8.16, 1.71, 7.08], [9.2, 6.68, 1.27], [12.66, 9.57, 1.44], [14.41, 4.81, 6.11], [13.02, 2.12, 7.56], [6.37, 7.65, 3.89], [9.48, 10.4, 2.61], [4.06, 0.02, 1.9], [11.76, 14.03, 2.29], [0.47, 10.72, 7.11], [1.61, 5.03, 2.49], [7.36, 13.48, 6.7], [7.97, 7.14, 9.7], [11.39, 0.59, 14.63], [14.22, 11.91, 4.64], [0.4, 13.05, 9.64], [2.04, 9.16, 11.06], [12.47, 6.49, 1.23], [13.23, 2.73, 14.7], [9.65, 6.09, 13.31], [5.58, 2.95, 6.83], [11.3, 2.9, 4.01], [9.05, 10.89, 11.6]]}}, "density": {"method": "The volume that VASP's r²SCAN+rVV10 gave after the learned potential's quench.", "known_error": "It was about 4% under the measured density in 32 chalcogenide glasses and films.", "g_per_cm3": 4.62}, "thermal_conductivity": {"method": "Calculated by the harmonic theory of Allen and Feldman, in r²SCAN+rVV10 without spin, by our plane-wave PAW DFT code. That relaxed the cell's atoms again at its volume, to 0.003 eV/Å, and found its force constants by perturbation theory, at 300 eV and Γ. They were interpolated to 4×4×4 wavevectors, with the long-ranged forces of the Born charges. A mode's diffusivity sums its couplings to the others by the heat flux, and we gave that sum's delta function a Gaussian's standard deviation of 0.33 meV, which is four spacings of the lower half of the modes. The modes have Bose–Einstein statistics, and the structure is frozen at every temperature. Anharmonicity, the long free paths of sound waves, any electrons' heat and a film's interfaces are left out.", "known_error": "It usually reads low, and it failed its check on changes. For about 35 chalcogenide glasses and films at room temperature, it gave a median of about 0.75 of the measured value, and 0.6 to 1.15 for eight in ten. Most bulk selenides read about 0.7, as did Ge₂Sb₂Te₅, the best-measured film, while one laboratory's films and two Te-rich glasses mostly read high. It followed the changes among bulk Ge–Ga–Se glasses, but among like tellurides it did worse than assuming none. Other temperatures are unchecked, and many such glasses soften or crystallise below 600 K.", "at_300_k_w_per_m_k": 0.134, "along_x_y_and_z_at_300_k_w_per_m_k": [0.137, 0.127, 0.139], "by_temperature_w_per_m_k": {"100 K": 0.126, "150 K": 0.131, "200 K": 0.133, "250 K": 0.134, "300 K": 0.134, "400 K": 0.135, "500 K": 0.135, "600 K": 0.135}}, "dielectric_response": {"method": "Perturbation theory in r²SCAN+rVV10 by our DFT code, on one shifted k-point, with the ions' part from the harmonic modes at Γ. One soft mode can dominate that part in a cell.", "known_error": "These weren't checked against measurements, and defect levels in a quenched cell's gap can inflate them. In 99 chalcogenide cells the electronic constant was a median 6% above that of a method in VASP, and the static one 9%. In this cell, the program warned that the k-points may be too few for this response.", "electronic_dielectric_constant": 12.2, "static_dielectric_constant": 26.0, "mean_born_charges_e": {"P": 1.83, "Se": -0.75, "Te": 0.9}}, "run_times": ["r²SCAN+rVV10 relaxation, perturbation theory with a field and Allen–Feldman sums in our DFT code (100 atoms): 1,316 s on 16 vCPUs (AMD EPYC)."]}